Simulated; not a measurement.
{"formula": "Rh2MnSn", "space_group": "Fm-3m", "property": "an error bar on a formation energy", "method": {"name": "BEEF-vdW's ensemble, starting from the crystal as relaxed in r²SCAN", "program": "VASP 6.6.1", "settings": {"compare": "elements"}, "run_in": "BEEF-vdW", "as_run": ["Energies in BEEF-vdW, by VASP. Each spread is one standard deviation over its ensemble of functionals, with the structures and densities held.", "The crystal was relaxed again in BEEF-vdW, from its ground state's magnetic order, and its volume grew by 3.8%."], "by_quantity": ["formation energy: BEEF-vdW, with its ensemble's spread"], "in_general": "The crystal, its elements and competing phases are relaxed in BEEF-vdW, which has an ensemble of variants (Wellendorff et al., 2012). All variants are GGAs with the same dispersion, so their spread misses shared errors. Of our 124 nonmagnetic compounds, 65% had a measured enthalpy within one spread. BEEF-vdW's formation enthalpies averaged 0.18 eV per atom too shallow for insulators, 0.12 for carbides, nitrides and borides, and about right for intermetallics. VASP gives the energies, their parts, forces and stresses, and ASE makes the ensemble's members from the parts. Our own scripts step the structures to their minima, take differences between phases, and work out the members' spread and shares."}, "notes": ["Energies in BEEF-vdW, by VASP. Each spread is one standard deviation over its ensemble of functionals, with the structures and densities held.", "It wasn't set against any competing phase.", "All the ensemble's functionals are GGAs, so its spread leaves out what a U or exact exchange would do to d or f electrons with moments. Our 124 test compounds had no moments."], "values": {"formation_energy_in_BEEF-vdW_in_eV_per_atom": -0.481, "spread_of_the_formation_energy_over_BEEF-vdW's_ensemble_in_eV_per_atom": 0.149}, "structure": {"cell": {"a": 6.253}, "sites": [["Rh", "8c", 0.25, 0.25, 0.25], ["Mn", "4a", 0, 0, 0], ["Sn", "4b", 0.5, 0.5, 0.5]], "relaxed_in": "r²SCAN", "starting_structure": "a measured one from the Crystallography Open Database"}, "notes_on_the_results": {"notes": ["The crystal was relaxed again in BEEF-vdW, from its ground state's magnetic order, and its volume grew by 3.8%.", "Formation energy: −0.481 eV per atom, with a spread of 0.149, from fcc Rh (space group Fm-3m), α-Mn (space group I-43m, taken as ferrimagnetic, unlike the real metal) and grey Sn (space group Fd-3m)."], "on_the_method": {"uncertainty_of_the_calculation": {"formation energy": "0.15 eV per atom"}}}, "run_times": {"this_calculation": ["VASP, BEEF-vdW single point (4 atoms, 4×4×4 k-mesh, spin-polarised, light settings): 27 s on 16 vCPUs (AMD EPYC).", "The learned potential PET-OMat, finite-difference Hessian to precondition DFT's relaxation, 2 runs (4 atoms): 12 to 13 s each on 4 vCPUs (AMD EPYC).", "VASP, BEEF-vdW relaxation, 2 runs (4 atoms, spin-polarised, 3 steps): 86 s (7×7×7 k-mesh) and 5.2 min (12×12×12 k-mesh) on 16 vCPUs.", "VASP, BEEF-vdW single point with its error ensemble, 3 runs: from 28 s (1 atom, 20×20×20 k-mesh) to 1.8 min (4 atoms, 12×12×12 k-mesh, spin-polarised) on 16 vCPUs (AMD EPYC), summing to 2.8 min.", "VASP, BEEF-vdW single point with its error ensemble (29 atoms, 6×6×6 k-mesh, spin-polarised): 30 min on 32 vCPUs (AMD EPYC).", "Together these used 19 vCPU-hours."]}}